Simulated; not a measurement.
{"formula": "Tl2Ca3O6", "space_group": "Pbam", "property": "spin–orbit splittings at the band edges", "method": {"name": "r²SCAN with spin–orbit coupling", "program": "dft", "known_error": "In our tests on 11 semiconductors with no atom heavier than tellurium, r²SCAN's split-off energies were typically 5% under the measured ones (in Carrier and Wei, arXiv:cond-mat/0403409), while its gaps are usually too narrow, and its spin splittings have had only one test against measurement (Sakano et al., arXiv:1205.3005)."}, "notes": ["The bands, and so the gap, were made self-consistent with spin–orbit coupling, with no atom moved.", "The crystal has an inversion, which with time reversal keeps every level twofold, so no band's spins are split."], "structure": {"cell": {"a": 11.266, "b": 16.521, "c": 3.337}, "sites": [["Tl", "4g", 0.0851, 0.1481, 0], ["Tl", "4g", 0.1348, 0.5454, 0], ["Ca", "4h", 0.1036, 0.3539, 0.5], ["Ca", "4h", 0.1339, 0.9595, 0.5], ["Ca", "4h", 0.1717, 0.7256, 0.5], ["O", "2a", 0, 0, 0], ["O", "2d", 0, 0.5, 0.5], ["O", "4g", 0.0535, 0.6599, 0], ["O", "4g", 0.191, 0.2613, 0], ["O", "4g", 0.2188, 0.4321, 0], ["O", "4h", 0.0421, 0.8333, 0.5], ["O", "4h", 0.2156, 0.0956, 0.5]], "relaxed_in": "r²SCAN", "starting_structure": "a measured one from the Crystallography Open Database"}, "values": {"r²SCAN_gap_without_the_coupling_eV": 1.09, "r²SCAN_gap_with_the_coupling_eV": 1.09, "valence_top_at": "Γ", "conduction_bottom_at": "Γ", "valence_spin_splitting_meV": 0, "valence_spin_splitting_coefficient_α_eV_Å": 0, "conduction_spin_splitting_meV": 0, "conduction_spin_splitting_coefficient_α_eV_Å": 0}, "ground_state": {"method": "r²SCAN", "program": "dft", "energy_above_hull_meV_per_atom": 0, "magnetic_order": "none"}, "notes_on_the_results": {"notes": ["Without the coupling, neither edge is a threefold level that lies clear of the other bands, so no split-off energy is given.", "The remaining notes are on the crystal's structure and ground state.", "At its size, the gap in r²SCAN is typically 20 to 40% too narrow, by our tests, and can be under half the real one."]}, "run_times": {"this_property": ["r²SCAN+SOC single point with band energies (44 atoms, 20 k-points, with a search for the band edges over many further k-points): 49 s on 16 vCPUs (AMD EPYC)."]}}